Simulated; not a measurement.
{"formula": "GaS", "space_group": "R-3m", "property": "point defect", "of": {"defect": "N on S's site"}, "method": {"name": "r²SCAN+rVV10 supercell at one k-point, searched from several starting structures in PBEsol, corrected for its size, and set against HSE06's band edges", "program": "VASP 6.6.1, with our DFT code for the band edges and the permittivity, and pydefect 0.10.1 for the correction", "known_error": "Twenty-four acceptors' levels were 0.26 eV from measured ones on average, and mostly too deep; formation energies were 0.5 eV off for Schottky and Frenkel pairs, nearly all in halides, and a like calculation of neutral oxygen vacancies was 0.8 eV off."}, "notes": ["Charges from +1 to −1 were calculated, in a supercell of 48 atoms whose images lie 10.8 Å apart. There, at one mean-value k-point, away from Γ, VASP relaxed seven defect structures with PBEsol, and then, with r²SCAN+rVV10, the best at each charge that the defect held. A relaxation stops, often at its first step in the second functional, once it is predicted to gain under 4 meV more in the first or 8 meV in the second, and that gain is counted. One that runs out of steps may have up to 50 meV left. The size correction (after Kumagai and Oba) uses a static permittivity of 5.4 to 9.5 by axis.", "N₂ is taken as no richer than at 1000 K and 1 bar, and all else is at 0 K.", "The remaining notes are on the crystal's structure and ground state.", "A real form can lie above another if it is made at high pressure or temperature. DFT can also misrank two forms, as r²SCAN puts rutile above anatase, and hcp Co above bcc.", "The gap in r²SCAN+rVV10 is typically 20 to 30% too narrow, by our tests."], "caution": "Some of these results are doubtful; see the notes after them.", "structure": {"cell": {"a": 3.588, "c": 23.256}, "sites": [["Ga", "6c", 0, 0, 0.0523], ["S", "6c", 0, 0, 0.2351]], "relaxed_in": "r²SCAN+rVV10", "starting_structure": "a calculated one from the Materials Project"}, "values": {"host_band_gap_eV": 2.42, "stable_charges": [0, -1], "transition_levels": [{"charges": "0/-1", "above_valence_band_eV": 0.41, "below_conduction_band_eV": 2.01}], "formation_energy_with_fermi_level_at_valence_band_top_eV": {"0": 2.2, "-1": 2.61}, "formation_energy_with_fermi_level_in_mid_gap_eV": 1.4, "growth_for_these_energies": {"favours_the_defect": "most", "chemical_potentials_from_elements_at_0_K_eV": {"N": -1.43, "S": -1.54}, "in_equilibrium_with": ["solid GaN from the Materials Project"]}, "unpaired_electrons": {"0": 1, "-1": 0}}, "ground_state": {"method": "r²SCAN+rVV10", "program": "our DFT code", "energy_above_hull_meV_per_atom": 6, "magnetic_order": "none"}, "notes_on_the_results": {"notes": ["Aligned by the mean electrostatic potential, HSE06's valence-band top lies 0.29 eV below r²SCAN+rVV10's, and its conduction-band bottom 0.18 eV above r²SCAN+rVV10's, whose gap is 1.95 eV with the supercell's settings. Unless it is said below, a deep level stays put while those edges move, so its depth changes by that edge's shift.", "At a charge of 0 the hole has a wide orbital made of the band's own states, so that hole's energy is counted from the valence-band top, and moves with it from r²SCAN to HSE06.", "At a charge of −1, it has 3 Ga at 1.92 Å, where S had 3 Ga at 2.33 Å, and lies 0.5 Å off the site. At a charge of 0, with one unpaired electron and 34% of the atoms' spin on one N, it has 3 Ga at 1.93 Å, where S had 3 Ga at 2.33 Å, and lies 0.6 Å off the site.", "The following capture's numbers are only for information, and aren't settled, since a carrier has a wide orbital, which so small a cell confines. At a charge of 0 the defect can capture an electron from the conduction-band bottom, which frees 2.01 eV. The atoms then move, by 1.0 amu^½ Å in mass-weighted distance, and give 0.16 eV to phonons, so the emission peaks at 1.85 eV. Of that relaxation, 0.08 eV is the correction for the cell's size, mostly for the ions' polarisation beyond it. The motion and its forces are only those within the cell. They relax too little within the cell for the phonons' energy to be told from noise, but by a classical estimate the band is 0.21 eV wide at half its height at 300 K. As it came, that energy is 34 meV, for a Huang–Rhys factor of 4.8, which is only for information. The two states' parabolas cross 5.3 eV up, which is the classical barrier to capture without light. Any error in HSE06's gap passes into these energies.", "With the Fermi level at the valence-band top, the formation energy is 2.34 eV at a charge of +1. By these runs that charge is never stable, and in a larger cell the defect may not keep it.", "Only the nearest neighbours are listed, so longer bonds may be left out. HSE06 often makes so wide a gap too narrow, by a few tenths of an eV or, in the widest, by over 2 eV, so levels may lie further from one edge or both than is given, and one just inside the true gap may be missed. The edges' error also passes into the formation energies of charged states, and of those with a shallow or localised carrier.", "The remaining notes are on the crystal's structure and ground state.", "The crystal lies 6 meV per atom above another structure of this formula, a measured one (COD 9008966) in space group P6_3/mmc."]}, "run_times": {"this_property": ["Our DFT code, r²SCAN single point, 2 runs (4 atoms): 3 s (100 k-points) and 9 s (512 k-points) on 4 vCPUs (Intel Xeon).", "Our DFT code, r²SCAN single point with band energies, 3 runs (4 atoms): from 3 s (100 k-points, bands at 25 k-points) to 5 s (100 k-points, bands at 94 k-points) on 4 vCPUs, summing to 11 s.", "Our DFT code, HSE06 single point with band energies (4 atoms, 100 k-points, bands at 2 k-points): 8 s on 16 vCPUs (AMD EPYC).", "Our DFT code, r²SCAN DFPT Γ-point phonons, permittivity and Born charges with their ground state (4 atoms, 242 k-points, 512-point k-mesh for the density and further k-points of its own for the field's response): 44 s on 4 vCPUs (Intel Xeon 6975P-C).", "pydefect, finite-size charge corrections, 9 runs: 2 to 3 s each on 4 vCPUs (AMD EPYC), summing to 24 s.", "Its runs, timed or not, include those on the perfect crystal, and any on an element, but not those behind its hull of competing phases."]}}